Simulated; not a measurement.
{"formula": "Ba5In4Ga", "space_group": "P4/mmm", "property": "electric field gradients and quadrupole couplings", "method": {"name": "r²SCAN", "program": "dft", "known_error": "These runs use the DFT code's usual PAW data, as the ground state did."}, "notes": ["The gradients are for atoms at rest. Vzz is the tensor's principal value of largest size. A coupling is the size of eQVzz/h, for the isotope's tabulated quadrupole moment Q (Stone, IAEA, INDC(NDS)-0833, 2021). A site's number counts its element's sites in the structure's order.", "Spin–orbit coupling is left out, which can move the gradients at and beside In. In our tests it moved some heavy elements' by next to nothing, and Bi's in Bi₂Se₃ by over half.", "The gradients are those of the magnetic state, whose order, uneven filling of the orbitals or slight distortion can give a site a gradient or an asymmetry that the structure's symmetry forbids. Where it makes a site's atoms differ, the largest is given. An NQR line leaves out the hyperfine field of that order, which would split it.", "The remaining notes are on the crystal's structure and ground state.", "r²SCAN can give a metal moments that are too large, or that the real one lacks, and can choose the wrong order."], "caution": "Some of these results are doubtful; see the notes after them.", "structure": {"cell": {"a": 4.243, "c": 21.352}, "sites": [["Ba", "1a", 0, 0, 0], ["Ba", "2g", 0, 0, 0.203], ["Ba", "2g", 0, 0, 0.4065], ["In", "2h", 0.5, 0.5, 0.1012], ["In", "2h", 0.5, 0.5, 0.3048], ["Ga", "1d", 0.5, 0.5, 0.5]], "relaxed_in": "r²SCAN", "starting_structure": "a calculated one from the Alexandria database"}, "values": {"sites": {"Ba1": {"Vzz_1e21_V_per_m2": -0.79, "asymmetry": 0.0, "isotope": "137Ba", "quadrupole_coupling_size_MHz": 4.5, "highest_NQR_line_MHz": 2.25}, "Ba2": {"Vzz_1e21_V_per_m2": -1.18, "asymmetry": 0.0, "isotope": "137Ba", "quadrupole_coupling_size_MHz": 6.75, "highest_NQR_line_MHz": 3.38}, "Ba3": {"Vzz_1e21_V_per_m2": 1.44, "asymmetry": 0.0, "isotope": "137Ba", "quadrupole_coupling_size_MHz": 8.19, "highest_NQR_line_MHz": 4.09}, "In1": {"Vzz_1e21_V_per_m2": null}, "In2": {"Vzz_1e21_V_per_m2": 0.0}, "Ga": {"Vzz_1e21_V_per_m2": 0.02}}}, "ground_state": {"method": "r²SCAN", "program": "dft", "energy_above_hull_meV_per_atom": 66, "magnetic_order": "antiferromagnetic"}, "notes_on_the_results": {"notes": ["In 10²¹ V/m², Vzz comes out as +0.18 (asymmetry 0.00) at In1. That isn't given as a value, since it changes much with the k-points.", "At Ga, a coarser mesh of k-points changes the gradient by 132%.", "By Löwdin's projections in the DFT code, Ga's p orbital along the axis of Vzz holds 0.67 electrons, and the two across it 0.66 each on average. These counts move charge from anions to cations, so they compare only between sites with like neighbours, and to about 0.03 electron. In our tests an imbalance of under 0.2 electron followed the gradient poorly.", "At In2, Vzz is under 0.005 in size, and is counted as zero.", "At Ba1, Ba2 and Ba3, a coarser mesh of k-points may change the gradient by up to a quarter, or by 0.04 × 10²¹ V/m² where it is small.", "At Ga the asymmetry comes out as 0.00, with Vzz along c, and 69Ga's coupling and highest NQR line as 0.09 and 0.045 MHz. Only Vzz is given as a value, and it shows only that the gradient is near zero, since in a metal so small a one may be mostly the k-mesh's noise."]}, "run_times": {"this_property": ["r²SCAN single point with electric field gradients (20 atoms, 256 k-points, spin-polarised): 43 s on 16 vCPUs (Intel Xeon).", "r²SCAN single point with electric field gradients on a coarser k-mesh as a check (20 atoms, 128 k-points, spin-polarised): 83 s on 4 vCPUs (Intel Xeon).", "r²SCAN single point (20 atoms, 49 k-points, spin-polarised): 75 s on 16 vCPUs (AMD EPYC).", "Together these used 37 vCPU-minutes."]}}